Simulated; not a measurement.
{"material": "CoSn₂ on GaN(0001)", "family": "contacts to nitride semiconductors", "design": {"semiconductor": "GaN", "face": "(0001)", "contact": "CoSn2"}, "name": "CoSn₂ on GaN(0001)", "semiconductor": "GaN", "semiconductor_face": "(0001)", "contact": "CoSn2", "contact_structure": "relaxed from COD 1524261", "contact_space_group": "I4/mcm", "spin": "none, so any magnetic order is left out", "terminating_element": null, "segregated_element": null, "method": "Periodic cells of alternating semiconductor and contact, each with two interfaces and its own orientation of the contact, which takes the strain. The learned potential PET-MAD chose each cell's endings and arrangement. Our DFT code then relaxed all but the semiconductor's middle in r²SCAN (PAW, 480 eV). A barrier joins r²SCAN's Fermi level to the bulk's HSE06 band edges through the electrostatic potential in that middle, with spin–orbit coupling in the valence edge. It is the named face's, and the interface energy is the mean of that face's and the opposite one's. The interface energy is against the bulk semiconductor and the strained contact, whose strain energy is the learned potential's, at the chemical potentials given, which are in the middle of any range that is left free, and against the pure element for any added atoms. That with no reservoir has each cell at the potentials that favour it least, of those that the two crystals allow. A relaxation has settled once its forces are under 0.12 eV/Å and the next step promises under 0.03 eV, or once they are under 0.35 eV/Å and two steps have gained under 0.03 eV.", "check_against_measurements": {"summary": "This method failed its comparison with measurements on such contacts. Against published electron barriers of 13 contacts on GaN and AlN, it was 1.16 eV off (root mean square), though studies of n-type and p-type layers differ by more than that among themselves. Within one study, the difference between two contacts was 1.00 eV off, which is worse than the 0.42 eV of predicting none. AlGaN₂, BN, most compounds and interface energies are unchecked. That comparison came before the search was made to favour stoichiometric faces, and a rerun of most of its cases was still worse than predicting none. The calculated gaps of GaN and AlN are 3.15 and 5.61 eV, against a measured 3.43 (Liu et al., MRS Proceedings) and 6.02 (Physical Review B 82, 075208, 2010). So these values are this method's, and aren't known to be a real contact's.", "properties": {}}, "notes": ["with one cell, the barrier is that of the arrangement found, and another search could give a different one", "on this polar face the barrier is rough, as the potential's slope in the semiconductor's middle is followed in a straight line to the face", "every interface is clean and at 0 K; the search lets the outer 3 to 4 Å of each crystal mix, which for a reactive metal can take up most or all of the contact, as that may be only 11 Å thick", "the search is short and can miss the lowest arrangement, and the barriers have no image lowering or band bending", "the k-mesh is shifted to leave out the zone's centre, so states at a band's very edge aren't sampled; a negative barrier means that the Fermi level lies in the band, and its size is rough", "VASP supplied the band edges' small steps from the k-mesh to the true extrema, and the spin–orbit shift", "in choosing the cells, any more or less N than a stoichiometric face has was priced at whichever end of the semiconductor's range of chemical potentials favours it least", "the search could add or remove outer atoms, so the element that meets the contact needn't be the one that usually ends this face"], "electron_barrier_eV": 0.67, "hole_barrier_eV": 2.48, "hse06_band_gap_eV": 3.15, "interface_energy_J_per_m2": 1.22, "interface_energy_with_no_reservoir_J_per_m2": 1.22, "values_are": "means over the cells", "cells_without_a_result": 0, "barrier_standard_error_eV": 0.27, "barrier_standard_error_is": "from the 0.27 eV by which such a contact's cells usually scatter", "chemical_potentials_against_the_elements_eV": {"Ga": -0.65, "N": -0.65, "Co": 0.03, "Sn": 0.03}, "cells": [{"contact_face": "(100)", "contact_strains_percent": [1.7, 1.1], "area_angstrom2": 35.2, "formula": "Co8Ga36N36Sn20", "electron_barrier_eV": 0.67, "hole_barrier_eV": 2.48, "interface_energy_J_per_m2": 1.22, "rough_electron_barrier_at_the_opposite_face_eV": 0.87, "k_mesh": [6, 4, 1], "largest_force_eV_per_angstrom": 0.11, "relaxation_settled": true, "thickest_mixed_layer_angstrom": 0.0, "contact_atoms": 28, "contact_atoms_over_3.6_angstrom_from_the_semiconductors": 20, "structure_from_the_learned_potential": {"lattice_angstrom": [[0.0, 5.523, 0.0], [-6.377, 0.0, 0.0], [-3.186, 2.445, 39.092]], "species": ["Sn", "Sn", "Co", "Co", "Sn", "Sn", "Sn", "Sn", "N", "N", "N", "N", "Ga", "Ga", "Ga", "Ga", "N", "N", "N", "N", "Ga", "Ga", "Ga", "Ga", "N", "N", "N", "N", "Ga", "Ga", "Ga", "Ga", "N", "N", "N", "N", "Ga", "Ga", "Ga", "Ga", "N", "N", "N", "N", "Ga", "Ga", "Ga", "Ga", "N", "N", "N", "N", "Ga", "Ga", "Ga", "Ga", "N", "N", "N", "N", "Ga", "Ga", "Ga", "Ga", "N", "N", "N", "N", "Ga", "Ga", "Ga", "Ga", "N", "N", "N", "N", "Ga", "Ga", "Ga", "Ga", "Sn", "Sn", "Sn", "Sn", "Co", "Co", "Sn", "Sn", "Sn", "Sn", "Co", "Co", "Sn", "Sn", "Sn", "Sn", "Co", "Co", "Sn", "Sn"], "cartesian_positions_angstrom": [[-1.571, 4.631, -15.926], [-3.208, 1.87, -15.924], [-4.964, 0.871, -14.484], [-6.19, 3.633, -14.484], [-1.602, 2.737, -12.89], [-3.174, 5.5, -12.893], [-0.229, 0.028, -12.849], [-4.549, 2.788, -12.851], [-1.567, 2.772, -10.693], [-3.206, 0.011, -10.694], [-4.765, 2.752, -10.7], [-0.007, 5.513, -10.699], [-1.606, 4.605, -10.037], [-3.166, 1.844, -10.037], [-6.362, 1.84, -10.051], [-4.787, 4.602, -10.051], [-1.596, 4.604, -8.103], [-4.784, 4.602, -8.112], [-6.369, 1.84, -8.112], [-3.181, 1.843, -8.103], [0.001, 5.524, -7.454], [-4.778, 2.763, -7.454], [-3.19, 0.001, -7.452], [-1.586, 2.762, -7.452], [-3.189, 0.0, -5.511], [-4.781, 2.762, -5.513], [0.001, 0.0, -5.513], [-1.591, 2.761, -5.512], [-4.782, 4.603, -4.862], [0.003, 1.841, -4.863], [-1.593, 4.603, -4.863], [-3.186, 1.842, -4.863], [-4.783, 4.602, -2.917], [0.0, 1.841, -2.917], [-1.594, 4.602, -2.917], [-3.188, 1.841, -2.917], [-3.188, 0.0, -2.277], [-4.783, 2.761, -2.277], [0.0, 0.0, -2.277], [-1.594, 2.761, -2.277], [-3.188, 0.0, -0.32], [-4.783, 2.761, -0.32], [0.0, 0.0, -0.32], [-1.594, 2.761, -0.32], [-4.783, 4.602, 0.32], [0.0, 1.841, 0.32], [-1.594, 4.602, 0.32], [-3.188, 1.841, 0.32], [-4.783, 4.602, 2.277], [0.0, 1.841, 2.277], [-1.594, 4.602, 2.277], [-3.188, 1.841, 2.277], [-3.188, 0.0, 2.917], [-4.783, 2.761, 2.917], [0.0, 0.0, 2.917], [-1.594, 2.761, 2.917], [-3.188, -0.001, 4.878], [-4.785, 2.76, 4.885], [-0.0, -0.001, 4.885], [-1.596, 2.76, 4.878], [-4.779, 4.604, 5.501], [-0.005, 1.842, 5.501], [-1.597, 4.599, 5.495], [-3.187, 1.838, 5.495], [-3.186, 1.835, 7.465], [-1.601, 4.596, 7.464], [-4.773, 4.606, 7.479], [-0.015, 1.844, 7.479], [-0.01, 5.514, 8.058], [-4.779, 2.753, 8.057], [-1.615, 2.769, 8.097], [-3.173, 0.007, 8.097], [-4.78, 2.744, 10.027], [-0.013, 5.506, 10.027], [-3.157, 0.009, 10.092], [-1.635, 2.77, 10.092], [-4.78, 4.596, 10.598], [-0.013, 1.835, 10.599], [-1.573, 4.597, 10.773], [-3.219, 1.836, 10.769], [-4.617, 4.53, 13.22], [-0.155, 1.77, 13.22], [-3.481, 1.778, 13.796], [-1.292, 4.539, 13.799], [-5.576, 0.399, 15.146], [-5.58, 3.16, 15.147], [-3.433, 4.534, 16.128], [-1.349, 1.774, 16.128], [-4.526, 1.783, 17.168], [-0.252, 4.546, 17.171], [-2.358, 3.161, 18.194], [-2.423, 0.399, 18.196], [-0.273, 1.794, 19.25], [-4.505, 4.555, 19.252], [-1.394, 4.487, 20.289], [-3.385, 1.726, 20.29], [-5.816, 0.358, 21.207], [-5.339, 3.12, 21.208], [-3.296, 4.313, 22.638], [-1.479, 1.555, 22.636]]}, "structure_relaxed_in_r2scan": {"lattice_angstrom": [[0.0, 5.523, 0.0], [-6.377, 0.0, 0.0], [-3.187, 2.157, 38.912]], "species": ["Sn", "Sn", "Co", "Co", "Sn", "Sn", "Sn", "Sn", "N", "N", "N", "N", "Ga", "Ga", "Ga", "Ga", "N", "N", "N", "N", "Ga", "Ga", "Ga", "Ga", "N", "N", "N", "N", "Ga", "Ga", "Ga", "Ga", "N", "N", "N", "N", "Ga", "Ga", "Ga", "Ga", "N", "N", "N", "N", "Ga", "Ga", "Ga", "Ga", "N", "N", "N", "N", "Ga", "Ga", "Ga", "Ga", "N", "N", "N", "N", "Ga", "Ga", "Ga", "Ga", "N", "N", "N", "N", "Ga", "Ga", "Ga", "Ga", "N", "N", "N", "N", "Ga", "Ga", "Ga", "Ga", "Sn", "Sn", "Sn", "Sn", "Co", "Co", "Sn", "Sn", "Sn", "Sn", "Co", "Co", "Sn", "Sn", "Sn", "Sn", "Co", "Co", "Sn", "Sn"], "cartesian_positions_angstrom": [[-1.523, 4.968, -15.692], [-3.259, 2.206, -15.692], [-5.152, 1.066, -14.482], [-6.006, 3.828, -14.482], [-1.505, 2.699, -13.043], [-3.277, 5.46, -13.042], [-0.276, 0.035, -12.786], [-4.506, 2.796, -12.786], [-1.568, 2.742, -10.729], [-3.214, -0.02, -10.729], [-4.769, 2.734, -10.654], [-0.013, 5.495, -10.654], [-1.63, 4.566, -10.066], [-3.152, 1.805, -10.066], [-6.38, 1.831, -10.046], [-4.779, 4.592, -10.046], [-1.604, 4.584, -8.105], [-4.785, 4.586, -8.094], [-6.374, 1.825, -8.094], [-3.179, 1.823, -8.105], [-0.007, 5.504, -7.465], [-4.776, 2.743, -7.465], [-3.19, -0.015, -7.459], [-1.592, 2.746, -7.459], [-3.189, -0.007, -5.507], [-4.78, 2.753, -5.51], [-0.002, -0.009, -5.51], [-1.593, 2.754, -5.507], [-4.784, 4.595, -4.871], [0.001, 1.834, -4.871], [-1.595, 4.596, -4.869], [-3.188, 1.835, -4.869], [-4.783, 4.602, -2.917], [0.0, 1.841, -2.917], [-1.594, 4.602, -2.917], [-3.188, 1.841, -2.917], [-3.188, 0.0, -2.277], [-4.783, 2.761, -2.277], [0.0, 0.0, -2.277], [-1.594, 2.761, -2.277], [-3.188, 0.0, -0.32], [-4.783, 2.761, -0.32], [0.0, 0.0, -0.32], [-1.594, 2.761, -0.32], [-4.783, 4.602, 0.32], [0.0, 1.841, 0.32], [-1.594, 4.602, 0.32], [-3.188, 1.841, 0.32], [-4.783, 4.602, 2.277], [0.0, 1.841, 2.277], [-1.594, 4.602, 2.277], [-3.188, 1.841, 2.277], [-3.188, 0.0, 2.917], [-4.783, 2.761, 2.917], [0.0, 0.0, 2.917], [-1.594, 2.761, 2.917], [-3.187, 0.007, 4.871], [-4.783, 2.769, 4.878], [0.001, 0.008, 4.878], [-1.596, 2.769, 4.871], [-4.777, 4.614, 5.513], [-0.005, 1.852, 5.513], [-1.596, 4.608, 5.507], [-3.186, 1.847, 5.507], [-3.184, 1.848, 7.462], [-1.598, 4.61, 7.462], [-4.769, 4.62, 7.474], [-0.013, 1.859, 7.474], [-0.006, 5.528, 8.082], [-4.776, 2.767, 8.082], [-1.614, 2.782, 8.123], [-3.169, 0.02, 8.123], [-4.78, 2.767, 10.03], [-0.002, 5.528, 10.03], [-3.15, 0.026, 10.093], [-1.632, 2.787, 10.094], [-4.771, 4.614, 10.635], [-0.011, 1.853, 10.635], [-1.562, 4.62, 10.808], [-3.22, 1.859, 10.808], [-4.638, 4.635, 13.231], [-0.143, 1.874, 13.231], [-3.437, 1.822, 13.731], [-1.343, 4.584, 13.732], [-5.723, 0.38, 15.122], [-5.432, 3.141, 15.122], [-3.423, 4.467, 16.106], [-1.355, 1.706, 16.107], [-4.526, 1.701, 17.114], [-0.252, 4.463, 17.115], [-2.303, 3.086, 18.123], [-2.476, 0.324, 18.123], [-0.257, 1.731, 19.22], [-4.522, 4.492, 19.219], [-1.362, 4.475, 20.203], [-3.416, 1.714, 20.203], [-5.727, 0.31, 21.225], [-5.428, 3.071, 21.224], [-3.366, 4.365, 22.427], [-1.412, 1.604, 22.427]]}}], "run_times": ["structure search with the learned potential PET-MAD (100 atoms): 539 s on 16 vCPUs (AMD EPYC).", "r²SCAN relaxation in our DFT code (100 atoms): 115 s on 16 vCPUs (AMD EPYC).", "r²SCAN single point in our DFT code (100 atoms): 793 s on 16 vCPUs (AMD EPYC)."]}